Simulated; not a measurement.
{"formula": "CaAgF3", "space_group": "Cmmm", "property": "spin–orbit splittings at the band edges", "method": {"name": "r²SCAN with spin–orbit coupling", "program": "dft", "known_error": "In our tests on 11 semiconductors with no atom heavier than tellurium, r²SCAN's split-off energies were typically 5% under the measured ones (in Carrier and Wei, arXiv:cond-mat/0403409), while its gaps are usually too narrow, and its spin splittings have had only one test against measurement (Sakano et al., arXiv:1205.3005)."}, "notes": ["The bands, and so the gap, were made self-consistent with spin–orbit coupling, with no atom moved.", "The crystal has an inversion, which with time reversal keeps every level twofold, so no band's spins are split.", "Coordinates of k are in the reciprocal axes of the conventional cell.", "The remaining notes are on the crystal's structure and ground state.", "r²SCAN puts Cu's and Ag's filled d levels too high, so such a compound's gap is typically 1 to 2 eV too narrow, and can close."], "structure": {"cell": {"a": 8.273, "b": 11.245, "c": 3.499}, "sites": [["Ag", "2a", 0, 0, 0], ["Ag", "2b", 0.5, 0, 0], ["Ca", "4f", 0.25, 0.25, 0.5], ["F", "4j", 0, 0.1678, 0.5], ["F", "8p", 0.2116, 0.3714, 0]], "relaxed_in": "r²SCAN", "starting_structure": "a calculated one from the Alexandria database"}, "values": {"r²SCAN_gap_without_the_coupling_eV": 2.1, "r²SCAN_gap_with_the_coupling_eV": 2.07, "valence_top_at": "zone-boundary point k = (0, 1, 0)", "conduction_bottom_at": "Γ", "valence_spin_splitting_meV": 0, "valence_spin_splitting_coefficient_α_eV_Å": 0, "conduction_spin_splitting_meV": 0, "conduction_spin_splitting_coefficient_α_eV_Å": 0}, "ground_state": {"method": "r²SCAN", "program": "dft", "energy_above_hull_meV_per_atom": 121, "magnetic_order": "none"}, "notes_on_the_results": {"notes": ["Without the coupling, neither edge is a threefold level that lies clear of the other bands, so no split-off energy is given.", "The remaining notes are on the crystal's structure and ground state.", "Another structure of this formula, one from Alexandria in space group Pnma, lies 52 meV per atom below the crystal."]}, "run_times": {"this_property": ["r²SCAN+SOC single point with band energies (10 atoms, 72 k-points, with a search for the band edges over many further k-points): 10 s on 16 vCPUs (AMD EPYC)."]}}